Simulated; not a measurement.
{"series": "Wet etching by water, with 1 further water molecule: Si–CH₃, with OH or F on the centre", "what_changes": "the number of F groups on the centre", "about": "These values are gathered from the members' own records, and the series may have further members that aren't given here. A pair of members is compared in the methods that have both. The methods disagree on it if two put it in opposite orders, each by more than any stated margin, and it's otherwise too close to tell if one is within that margin. Signs are counted likewise. A percentage is null where the mean size is within the margin. Agreement between methods doesn't show that they're right.", "quantities": [{"quantity": "the free-energy barrier at 25 °C, in kJ/mol, as the largest rise from the separate reactants, their complex or an intermediate", "methods_and_checks": ["Each cluster is a free molecule, whose name gives the bond that breaks after a dash, or as atoms 1 and 2 of its SMILES, and one step's rate isn't a film's etch rate. The functionals' values are def2-TZVPD single points by PySCF 2.15.1, in SMD water unless another continuum is named, on B3LYP-D4's structures, which a learned potential proposed, and with B3LYP-D4's vibrations. Any CCSD(T) is Psi4 1.11's DLPNO, with MP2's correction to the basis limit and ωB97M-V's solvation. The separate reactants are the cluster alone, and the etchant with its waters, each at 1 mol/L but for water, which is pure. Every method's barrier is along the path whose top is the lowest found by ωB97M-V, though it may start from a minimum beside that path, and every method's highest free energy is on that same path, which needn't be the lowest by the other methods. These calculations missed their check against measurements. ωB97M-V's barriers are 13 kJ/mol (17%) off on average for molecules in water, and order 49 of 53 clearly different pairs rightly, but its differences are about as far off as the measured ones are large. Against films' etch rates it's 27 kJ/mol (30%) off for Si, Ge and their compounds, and 44 (54%) too low for metals' oxides. It orders only 24 of 35 clear pairs of films rightly, and wrongly makes nitride faster than silica in dilute HF, and Ge slower than Si in H₂O₂."], "members": [{"member": "Si(OH)₃–CH₃", "note": "Direct.", "ωB97M-V": 206.4, "PBE0-D3(BJ)": 199.2, "r²SCAN-D4": 189.8, "LC-ωPBE-D3(BJ)": 208.1, "CCSD(T)": 215.6, "ωB97M-V in C-PCM": 207.0}, {"member": "SiF₃–CH₃", "note": "Associative. Its record lists a doubt.", "ωB97M-V": 163.8, "PBE0-D3(BJ)": 157.9, "r²SCAN-D4": 144.0, "LC-ωPBE-D3(BJ)": 160.8, "CCSD(T)": 178.6, "ωB97M-V in C-PCM": 171.8}], "agreement": {"margin": 4.0, "all methods": {"on_each_member's_sign": {"agree": 2, "disagree": 0}, "on_each_pair's_order": {"agree": 1, "disagree": 0}}, "PBE0-D3(BJ) against ωB97M-V": {"on_each_member's_sign": {"agree": 2, "disagree": 0}, "on_each_pair's_order": {"agree": 1, "disagree": 0}, "mean_difference": -6.55, "mean_absolute_difference_as_percent_of_the_mean_size": 3.5, "mean_absolute_difference_in_changes_between_members_as_percent_of_their_mean_size": 3.1}, "r²SCAN-D4 against ωB97M-V": {"on_each_member's_sign": {"agree": 2, "disagree": 0}, "on_each_pair's_order": {"agree": 1, "disagree": 0}, "mean_difference": -18.2, "mean_absolute_difference_as_percent_of_the_mean_size": 9.8, "mean_absolute_difference_in_changes_between_members_as_percent_of_their_mean_size": 7.5}, "LC-ωPBE-D3(BJ) against ωB97M-V": {"on_each_member's_sign": {"agree": 2, "disagree": 0}, "on_each_pair's_order": {"agree": 1, "disagree": 0}, "mean_difference": -0.65, "mean_absolute_difference_as_percent_of_the_mean_size": 1.3, "mean_absolute_difference_in_changes_between_members_as_percent_of_their_mean_size": 11.0}, "CCSD(T) against ωB97M-V": {"on_each_member's_sign": {"agree": 2, "disagree": 0}, "on_each_pair's_order": {"agree": 1, "disagree": 0}, "mean_difference": 12.0, "mean_absolute_difference_as_percent_of_the_mean_size": 6.5, "mean_absolute_difference_in_changes_between_members_as_percent_of_their_mean_size": 13.1}, "ωB97M-V in C-PCM against ωB97M-V": {"on_each_member's_sign": {"agree": 2, "disagree": 0}, "on_each_pair's_order": {"agree": 1, "disagree": 0}, "mean_difference": 4.3, "mean_absolute_difference_as_percent_of_the_mean_size": 2.3, "mean_absolute_difference_in_changes_between_members_as_percent_of_their_mean_size": 17.4}}}, {"quantity": "the path's highest free energy above the separate reactants at 25 °C, in kJ/mol", "methods_and_checks": ["Each cluster is a free molecule, whose name gives the bond that breaks after a dash, or as atoms 1 and 2 of its SMILES, and one step's rate isn't a film's etch rate. The functionals' values are def2-TZVPD single points by PySCF 2.15.1, in SMD water unless another continuum is named, on B3LYP-D4's structures, which a learned potential proposed, and with B3LYP-D4's vibrations. Any CCSD(T) is Psi4 1.11's DLPNO, with MP2's correction to the basis limit and ωB97M-V's solvation. The separate reactants are the cluster alone, and the etchant with its waters, each at 1 mol/L but for water, which is pure. Every method's barrier is along the path whose top is the lowest found by ωB97M-V, though it may start from a minimum beside that path, and every method's highest free energy is on that same path, which needn't be the lowest by the other methods. These calculations missed their check against measurements. ωB97M-V's barriers are 13 kJ/mol (17%) off on average for molecules in water, and order 49 of 53 clearly different pairs rightly, but its differences are about as far off as the measured ones are large. Against films' etch rates it's 27 kJ/mol (30%) off for Si, Ge and their compounds, and 44 (54%) too low for metals' oxides. It orders only 24 of 35 clear pairs of films rightly, and wrongly makes nitride faster than silica in dilute HF, and Ge slower than Si in H₂O₂."], "members": [{"member": "Si(OH)₃–CH₃", "ωB97M-V": 206.4, "PBE0-D3(BJ)": 199.2, "r²SCAN-D4": 189.8, "LC-ωPBE-D3(BJ)": 208.1, "CCSD(T)": 215.6, "ωB97M-V in C-PCM": 207.0}, {"member": "SiF₃–CH₃", "ωB97M-V": 163.8, "PBE0-D3(BJ)": 157.9, "r²SCAN-D4": 144.0, "LC-ωPBE-D3(BJ)": 160.8, "CCSD(T)": 178.6, "ωB97M-V in C-PCM": 171.8}], "agreement": {"margin": 4.0, "all methods": {"on_each_member's_sign": {"agree": 2, "disagree": 0}, "on_each_pair's_order": {"agree": 1, "disagree": 0}}, "PBE0-D3(BJ) against ωB97M-V": {"on_each_member's_sign": {"agree": 2, "disagree": 0}, "on_each_pair's_order": {"agree": 1, "disagree": 0}, "mean_difference": -6.55, "mean_absolute_difference_as_percent_of_the_mean_size": 3.5, "mean_absolute_difference_in_changes_between_members_as_percent_of_their_mean_size": 3.1}, "r²SCAN-D4 against ωB97M-V": {"on_each_member's_sign": {"agree": 2, "disagree": 0}, "on_each_pair's_order": {"agree": 1, "disagree": 0}, "mean_difference": -18.2, "mean_absolute_difference_as_percent_of_the_mean_size": 9.8, "mean_absolute_difference_in_changes_between_members_as_percent_of_their_mean_size": 7.5}, "LC-ωPBE-D3(BJ) against ωB97M-V": {"on_each_member's_sign": {"agree": 2, "disagree": 0}, "on_each_pair's_order": {"agree": 1, "disagree": 0}, "mean_difference": -0.65, "mean_absolute_difference_as_percent_of_the_mean_size": 1.3, "mean_absolute_difference_in_changes_between_members_as_percent_of_their_mean_size": 11.0}, "CCSD(T) against ωB97M-V": {"on_each_member's_sign": {"agree": 2, "disagree": 0}, "on_each_pair's_order": {"agree": 1, "disagree": 0}, "mean_difference": 12.0, "mean_absolute_difference_as_percent_of_the_mean_size": 6.5, "mean_absolute_difference_in_changes_between_members_as_percent_of_their_mean_size": 13.1}, "ωB97M-V in C-PCM against ωB97M-V": {"on_each_member's_sign": {"agree": 2, "disagree": 0}, "on_each_pair's_order": {"agree": 1, "disagree": 0}, "mean_difference": 4.3, "mean_absolute_difference_as_percent_of_the_mean_size": 2.3, "mean_absolute_difference_in_changes_between_members_as_percent_of_their_mean_size": 17.4}}}, {"quantity": "the free energy of the whole reaction with the neutral reagent, between separate molecules with no explicit water at 25 °C, in kJ/mol", "methods_and_checks": ["Each cluster is a free molecule, whose name gives the bond that breaks after a dash, or as atoms 1 and 2 of its SMILES, and one step's rate isn't a film's etch rate. The functionals' values are def2-TZVPD single points by PySCF 2.15.1, in SMD water unless another continuum is named, on B3LYP-D4's structures, which a learned potential proposed, and with B3LYP-D4's vibrations. Any CCSD(T) is Psi4 1.11's DLPNO, with MP2's correction to the basis limit and ωB97M-V's solvation. The separate reactants are the cluster alone, and the etchant with its waters, each at 1 mol/L but for water, which is pure.", "Against eight measured equilibria, ωB97M-V's net reactions are 28 kJ/mol (109%) too favourable for the four in which HF replaces a borate's OH, and 6 (47%) off on average for the rest."], "members": [{"member": "Si(OH)₃–CH₃", "ωB97M-V": -99.2, "PBE0-D3(BJ)": -93.7, "r²SCAN-D4": -103.7, "LC-ωPBE-D3(BJ)": -94.5, "CCSD(T)": -100.1, "ωB97M-V in C-PCM": -107.6}, {"member": "SiF₃–CH₃", "ωB97M-V": -81.3, "PBE0-D3(BJ)": -76.2, "r²SCAN-D4": -86.6, "LC-ωPBE-D3(BJ)": -76.2, "CCSD(T)": -84.9, "ωB97M-V in C-PCM": -90.8}], "agreement": {"margin": 4.0, "all methods": {"on_each_member's_sign": {"agree": 2, "disagree": 0}, "on_each_pair's_order": {"agree": 1, "disagree": 0}}, "PBE0-D3(BJ) against ωB97M-V": {"on_each_member's_sign": {"agree": 2, "disagree": 0}, "on_each_pair's_order": {"agree": 1, "disagree": 0}, "mean_difference": 5.3, "mean_absolute_difference_as_percent_of_the_mean_size": 5.9, "mean_absolute_difference_in_changes_between_members_as_percent_of_their_mean_size": 2.2}, "r²SCAN-D4 against ωB97M-V": {"on_each_member's_sign": {"agree": 2, "disagree": 0}, "on_each_pair's_order": {"agree": 1, "disagree": 0}, "mean_difference": -4.9, "mean_absolute_difference_as_percent_of_the_mean_size": 5.4, "mean_absolute_difference_in_changes_between_members_as_percent_of_their_mean_size": 4.5}, "LC-ωPBE-D3(BJ) against ωB97M-V": {"on_each_member's_sign": {"agree": 2, "disagree": 0}, "on_each_pair's_order": {"agree": 1, "disagree": 0}, "mean_difference": 4.9, "mean_absolute_difference_as_percent_of_the_mean_size": 5.4, "mean_absolute_difference_in_changes_between_members_as_percent_of_their_mean_size": 2.2}, "CCSD(T) against ωB97M-V": {"on_each_member's_sign": {"agree": 2, "disagree": 0}, "on_each_pair's_order": {"agree": 1, "disagree": 0}, "mean_difference": -2.25, "mean_absolute_difference_as_percent_of_the_mean_size": 2.5, "mean_absolute_difference_in_changes_between_members_as_percent_of_their_mean_size": 15.1}, "ωB97M-V in C-PCM against ωB97M-V": {"on_each_member's_sign": {"agree": 2, "disagree": 0}, "on_each_pair's_order": {"agree": 1, "disagree": 0}, "mean_difference": -8.95, "mean_absolute_difference_as_percent_of_the_mean_size": 9.9, "mean_absolute_difference_in_changes_between_members_as_percent_of_their_mean_size": 6.1}}}]}